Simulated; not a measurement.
{"material": "amorphous SiO₂/largely crystalline HfO₂ with an oxide layer of Ga, at 10.9×10¹⁴ cations/cm²", "family": "thinner and thicker dipole layers between amorphous silica and largely crystalline hafnia", "design": {"dopant": "Ga", "codopant": null, "share": 50, "cations": 12}, "added_cations_1e14_per_cm2": {"Ga": 10.88}, "method": "Learned potentials made this structure. NEP89 quenched the two films, and PET-MAD relaxed them, and then, with every mass set to 25 u, melted the middle of the stack at 5000 K, held it at 3200 K for 4.5 ps, cooled it to 1400 K in 9 ps and then to 100 K, and relaxed it. r²SCAN at 500 eV (PAW, Γ point, dipole correction) then relaxed it for up to 12 steps, towards 0.12 eV/Å. Atoms tagged 0 stayed where the potentials put them, and those tagged 2 moved as one body. The undoped stacks' and crystalline oxides' values were calculated beforehand in the DFT code, with the same PAW files. A threshold shift is the vacuum step of a blank, which is the same stack with a layer of HfO₂, less this stack's. The blank's layer has as many cations as this one. What HSE06 adds to the blank is taken from a blank with eight. No cell was tested for whether bonds still join the silica to the hafnia.", "check_against_measurements": "At this dose the method failed its check. With La, Al and Y, mean shifts from the blank were 0.37 V off, where predicting no shift gives 0.29, though the three came out in the measured order. From the stack with no layer, which wasn't the check's zero, they were 0.20 V off. The measured values were interpolated or scaled from other doses, and the other elements and quantities are unchecked at this one. No measured shift was compared for Ga.", "limits": "There is no silicon channel, gate metal or fixed charge, and the layer was put at the interface by hand. The potentials have no explicit long-range electrostatics. PET-MAD's energies favour large dipoles more than r²SCAN's do, so it probably exaggerates differences between layers. The slab's free faces can set its gap. The melt's height is fixed by an assumed volume for each oxide, which the added thickness mostly repeats.", "note": "This is one small glass. Its step scatters from glass to glass by 0.6 to 1.2 V, depending on the layer, so only the mean of many is a prediction. A state's shares are as the DFT code divides it among the atoms, and another division would give other shares.", "zero_of_the_shifts": "The blank only adds HfO₂ to HfO₂, which should shift nothing, yet its vacuum step lies 0.41 ± 0.05 V from that of the stack with no layer, for an unknown cause. So the zero of these shifts is unsure by about that much, and those from the blank were mostly more negative than the measured ones.", "threshold_shift_of_all_cells_V": {"mean": 0.132, "standard_error": 0.076, "cells": 128, "mean_from_the_stack_with_no_layer": 0.542}, "r2SCAN": {"vacuum_step_hafnia_less_silica_eV": -1.876, "slab_gap_eV": 3.63, "highest_filled_state_shares": {"O": 0.95, "Si": 0.01, "Hf": 0.02, "Ga": 0.02}, "lowest_empty_state_shares": {"O": 0.53, "Si": 0.02, "Hf": 0.1, "Ga": 0.35}, "threshold_shift_V": 0.619, "largest_force_left_eV_per_angstrom": 0.262, "dopants": {"Ga": {"effective_coordination_number": 4.04, "oxygen_bond_angstrom": 1.869, "share_of_its_oxygens_on_Si": 0.33, "share_of_its_oxygens_on_Hf": 0.58}}, "Si_O_Si_bridges": 41, "oxygens_on_one_Si": 14, "O_O_bonds": 0}, "HSE06_on_that_structure": {"vacuum_step_hafnia_less_silica_eV": -2.006, "slab_gap_eV": 4.742}, "structure_from_the_learned_potentials": {"cell_angstrom": [10.5, 10.5, 30.0], "elements": "O Si Si O O Si Si O O Si O O Si O O O O O Si O O O O O O O O O Si O O Si O O O Si Si O O O Si O O O Si O O Si O O Si Si Si O Si O O O O Si O O Si Si Si O Si Si O O O O Hf Hf O Hf Hf O O O Hf Hf O O O O O O O O O O Hf O O O Hf Hf Hf O O O O O O Hf O Hf O O O O O O O O O Hf Hf Hf O O O Hf O O O Hf O O Hf Hf Hf O O Hf O O Hf O O Hf O Hf Ga O Ga O O Ga Ga O O Ga O O Ga O Ga O O Ga Ga O O Ga O O O O O O Ga Ga", "tags": "100010111110100100110000101010101110111100001000010111000110101000100110121112112212122212122221121221112221121211222221211111121211212222111122111111111111111111111111111111", "positions_angstrom": [[10.206, 0.06, 10.235], [2.773, 7.508, 6.376], [5.548, 6.995, 7.181], [3.584, 1.217, 8.122], [2.429, 2.183, 10.463], [3.217, 6.475, 8.887], [10.167, 4.925, 10.899], [0.609, 4.743, 14.373], [4.014, 0.141, 10.65], [4.88, 10.042, 11.919], [7.619, 2.573, 9.606], [2.497, 7.604, 7.976], [1.498, 2.523, 11.758], [8.548, 8.969, 6.219], [0.393, 4.509, 6.955], [10.188, 9.27, 12.621], [6.854, 7.806, 7.693], [10.115, 5.268, 9.318], [3.744, 1.493, 9.786], [5.594, 8.709, 11.349], [9.142, 8.653, 8.789], [6.147, 5.694, 6.419], [2.276, 0.732, 5.989], [8.913, 0.657, 7.756], [0.346, 3.503, 11.19], [10.33, 0.14, 5.611], [0.788, 1.178, 12.32], [8.212, 4.478, 7.662], [10.091, 0.18, 11.872], [4.796, 1.503, 5.839], [8.736, 5.011, 11.61], [2.027, 4.667, 6.909], [2.951, 6.74, 10.446], [7.606, 9.512, 13.97], [4.98, 2.46, 10.19], [0.05, 9.358, 9.209], [6.179, 3.423, 9.743], [3.974, 9.68, 13.22], [6.012, 0.582, 12.462], [1.916, 7.768, 12.677], [6.69, 4.342, 7.12], [7.545, 0.778, 5.495], [4.416, 7.71, 6.224], [2.776, 3.269, 6.499], [7.426, 0.483, 13.259], [5.593, 3.934, 8.262], [2.401, 5.958, 5.941], [9.656, 5.201, 7.771], [9.346, 6.672, 7.16], [8.632, 0.771, 12.202], [8.824, 0.057, 6.224], [2.047, 4.046, 14.42], [1.591, 7.281, 11.151], [0.922, 8.328, 10.122], [1.202, 10.078, 6.316], [2.55, 5.073, 8.397], [4.798, 6.534, 8.541], [0.59, 6.089, 11.507], [2.267, 3.184, 13.046], [6.364, 1.635, 6.252], [6.357, 4.692, 10.745], [6.475, 1.238, 7.834], [7.344, 5.84, 11.418], [3.366, 1.736, 6.606], [7.773, 1.135, 8.818], [0.888, 9.844, 7.907], [3.866, 5.899, 15.725], [8.456, 7.984, 7.484], [6.737, 3.186, 6.007], [3.246, 5.207, 14.412], [7.395, 10.403, 9.803], [1.851, 8.677, 5.723], [2.67, 0.642, 19.028], [4.55, 2.152, 24.079], [8.503, 3.833, 18.842], [7.977, 2.842, 20.409], [0.948, 8.426, 20.309], [2.798, 1.003, 24.503], [9.855, 5.944, 16.972], [6.342, 2.513, 17.173], [2.796, 10.069, 22.976], [6.302, 10.068, 22.974], [6.051, 2.03, 19.942], [4.549, 3.404, 22.497], [9.582, 7.311, 19.976], [6.301, 8.695, 24.444], [9.799, 8.694, 24.455], [8.06, 8.656, 22.492], [7.413, 6.099, 18.293], [2.797, 6.256, 24.504], [4.397, 7.485, 18.588], [4.549, 0.68, 22.688], [9.797, 4.814, 22.98], [8.049, 5.932, 22.684], [6.3, 1.003, 24.502], [1.056, 1.991, 18.618], [9.544, 5.549, 18.838], [4.549, 7.402, 24.076], [2.744, 6.013, 18.986], [1.041, 8.656, 22.492], [8.051, 3.406, 22.495], [1.054, 4.588, 18.648], [6.362, 4.417, 20.847], [9.949, 2.91, 16.337], [1.048, 0.683, 22.687], [2.796, 4.815, 22.982], [4.548, 5.93, 22.689], [6.51, 0.62, 18.302], [2.774, 4.601, 20.71], [6.3, 3.444, 24.45], [7.54, 1.702, 14.314], [8.051, 0.683, 22.684], [7.514, 9.154, 18.493], [10.0, 4.685, 20.831], [1.048, 3.405, 22.5], [2.795, 8.695, 24.444], [6.299, 6.254, 24.503], [8.051, 2.15, 24.078], [6.299, 4.816, 22.979], [4.427, 3.154, 20.356], [4.55, 8.655, 22.492], [6.23, 7.278, 20.539], [2.745, 9.823, 20.718], [7.903, 8.532, 20.353], [4.576, 10.129, 18.905], [9.688, 9.712, 20.858], [3.822, 2.36, 18.342], [8.05, 7.402, 24.075], [0.819, 10.024, 18.994], [9.795, 3.442, 24.454], [8.08, 2.443, 16.014], [4.35, 8.862, 17.092], [1.046, 7.403, 24.076], [2.767, 1.985, 20.619], [9.796, 6.25, 24.504], [9.799, 10.064, 22.978], [9.799, 0.999, 24.505], [1.046, 5.931, 22.688], [4.542, 8.617, 20.387], [6.285, 9.776, 20.872], [8.046, 0.59, 16.817], [1.026, 3.318, 20.387], [2.799, 3.445, 24.455], [1.048, 2.149, 24.082], [9.973, 0.655, 19.591], [2.604, 9.799, 17.205], [0.276, 8.129, 13.86], [2.736, 7.31, 20.568], [1.605, 8.344, 15.123], [8.09, 9.197, 16.644], [7.094, 5.881, 16.483], [6.878, 6.457, 12.85], [9.861, 8.937, 16.381], [1.022, 8.693, 16.971], [5.265, 5.113, 16.229], [9.409, 6.961, 14.164], [4.85, 3.545, 17.35], [2.308, 3.257, 15.855], [7.656, 7.682, 13.952], [1.342, 7.506, 18.458], [9.962, 2.065, 20.787], [1.009, 3.19, 17.163], [9.688, 5.396, 15.246], [8.221, 1.079, 19.332], [4.182, 7.504, 15.372], [7.009, 8.726, 10.258], [7.972, 4.611, 15.502], [7.203, 7.607, 15.82], [7.618, 7.044, 10.348], [4.664, 4.747, 18.9], [5.764, 10.031, 16.656], [2.897, 5.824, 16.983], [6.156, 5.741, 19.562], [3.102, 8.352, 13.982]]}, "structure_after_r2SCAN": {"cell_angstrom": [10.5, 10.5, 30.0], "elements": "O Si Si O O Si Si O O Si O O Si O O O O O Si O O O O O O O O O Si O O Si O O O Si Si O O O Si O O O Si O O Si O O Si Si Si O Si O O O O Si O O Si Si Si O Si Si O O O O Hf Hf O Hf Hf O O O Hf Hf O O O O O O O O O O Hf O O O Hf Hf Hf O O O O O O Hf O Hf O O O O O O O O O Hf Hf Hf O O O Hf O O O Hf O O Hf Hf Hf O O Hf O O Hf O O Hf O Hf Ga O Ga O O Ga Ga O O Ga O O Ga O Ga O O Ga Ga O O Ga O O O O O O Ga Ga", "tags": "100010111110100100110000101010101110111100001000010111000110101000100110121112112212122212122221121221112221121211222221211111121211212222111122111111111111111111111111111111", "positions_angstrom": [[10.246, 0.114, 10.178], [2.773, 7.508, 6.376], [5.548, 6.995, 7.181], [3.584, 1.217, 8.122], [2.391, 2.151, 10.349], [3.217, 6.475, 8.887], [10.169, 4.952, 10.894], [0.665, 4.883, 14.129], [4.076, 0.141, 10.604], [4.933, 10.217, 11.939], [7.614, 2.567, 9.606], [2.497, 7.604, 7.976], [1.485, 2.547, 11.629], [8.548, 8.969, 6.219], [0.393, 4.509, 6.955], [10.111, 9.381, 12.526], [6.854, 7.806, 7.693], [10.115, 5.268, 9.318], [3.75, 1.492, 9.749], [5.759, 8.863, 11.567], [9.142, 8.653, 8.789], [6.147, 5.694, 6.419], [2.276, 0.732, 5.989], [8.913, 0.657, 7.756], [0.273, 3.48, 11.12], [10.33, 0.14, 5.611], [0.817, 1.227, 12.29], [8.212, 4.478, 7.662], [10.092, 0.29, 11.794], [4.796, 1.503, 5.839], [8.735, 5.086, 11.614], [2.027, 4.667, 6.909], [2.968, 6.721, 10.433], [7.628, 9.764, 13.952], [4.955, 2.477, 10.185], [0.05, 9.358, 9.209], [6.172, 3.408, 9.727], [3.997, 9.989, 13.245], [6.031, 0.826, 12.397], [1.972, 8.009, 12.44], [6.69, 4.342, 7.12], [7.545, 0.778, 5.495], [4.416, 7.71, 6.224], [2.776, 3.269, 6.499], [7.457, 0.752, 13.154], [5.593, 3.934, 8.262], [2.401, 5.958, 5.941], [9.656, 5.201, 7.771], [9.346, 6.672, 7.16], [8.649, 0.945, 12.077], [8.824, 0.057, 6.224], [2.129, 4.266, 14.069], [1.594, 7.285, 11.1], [0.868, 8.26, 10.044], [1.202, 10.078, 6.316], [2.55, 5.073, 8.397], [4.798, 6.534, 8.541], [0.663, 6.047, 11.51], [2.337, 3.277, 12.808], [6.364, 1.635, 6.252], [6.362, 4.675, 10.713], [6.475, 1.238, 7.834], [7.31, 5.842, 11.356], [3.366, 1.736, 6.606], [7.773, 1.135, 8.818], [0.888, 9.844, 7.907], [3.811, 6.153, 15.281], [8.456, 7.984, 7.484], [6.737, 3.186, 6.007], [3.26, 5.453, 13.943], [7.393, 10.403, 9.8], [1.851, 8.677, 5.723], [2.582, 0.861, 18.505], [4.42, 2.314, 23.535], [8.46, 3.842, 18.105], [7.963, 3.089, 19.874], [0.846, 8.6, 19.792], [2.668, 1.165, 23.959], [9.828, 6.202, 16.507], [6.155, 2.718, 16.756], [2.666, 10.231, 22.432], [6.172, 10.229, 22.43], [5.955, 2.266, 19.508], [4.419, 3.566, 21.953], [9.498, 7.44, 19.466], [6.171, 8.857, 23.9], [9.669, 8.856, 23.911], [7.93, 8.818, 21.948], [7.339, 6.204, 17.836], [2.667, 6.418, 23.96], [4.288, 7.734, 18.03], [4.419, 0.842, 22.144], [9.667, 4.976, 22.436], [7.919, 6.094, 22.14], [6.17, 1.164, 23.958], [1.022, 2.195, 18.09], [9.395, 5.698, 18.293], [4.419, 7.564, 23.532], [2.639, 6.219, 18.473], [0.911, 8.818, 21.948], [7.921, 3.568, 21.951], [0.967, 4.798, 18.17], [6.279, 4.63, 20.304], [10.034, 3.125, 15.837], [0.918, 0.845, 22.143], [2.666, 4.977, 22.438], [4.418, 6.091, 22.145], [6.407, 0.88, 17.934], [2.643, 4.788, 20.205], [6.17, 3.606, 23.906], [7.596, 1.976, 14.17], [7.921, 0.845, 22.14], [7.471, 9.345, 17.99], [9.705, 4.728, 20.259], [0.918, 3.567, 21.956], [2.665, 8.857, 23.9], [6.169, 6.416, 23.958], [7.921, 2.312, 23.533], [6.169, 4.978, 22.435], [4.319, 3.356, 19.825], [4.42, 8.816, 21.948], [6.092, 7.458, 19.987], [2.583, 10.005, 20.139], [7.802, 8.674, 19.799], [4.52, 10.358, 18.402], [9.616, 9.853, 20.32], [3.717, 2.533, 17.893], [7.92, 7.564, 23.531], [0.638, 10.193, 18.363], [9.665, 3.604, 23.91], [8.1, 2.796, 15.856], [4.326, 9.163, 16.591], [0.916, 7.565, 23.532], [2.66, 2.177, 20.144], [9.666, 6.412, 23.96], [9.669, 10.226, 22.433], [9.669, 1.161, 23.961], [0.916, 6.093, 22.144], [4.441, 8.804, 19.846], [6.173, 9.94, 20.336], [8.1, 0.921, 16.63], [0.95, 3.462, 19.854], [2.669, 3.607, 23.911], [0.918, 2.311, 23.538], [9.79, 0.777, 19.027], [2.586, 10.134, 16.726], [-0.174, 8.597, 14.112], [2.655, 7.49, 20.074], [1.486, 8.565, 14.913], [7.821, 9.606, 16.034], [6.963, 6.065, 16.019], [6.729, 6.48, 12.732], [9.72, 9.279, 15.804], [0.904, 9.072, 16.642], [5.174, 5.327, 15.782], [9.223, 7.149, 13.85], [4.603, 3.696, 16.74], [2.535, 3.514, 15.538], [7.457, 7.852, 13.655], [1.282, 7.753, 17.966], [9.918, 2.187, 20.214], [1.052, 3.452, 16.691], [9.647, 5.577, 14.801], [8.032, 1.204, 19.09], [4.112, 7.75, 15.0], [6.983, 8.736, 10.236], [7.937, 4.814, 15.129], [6.976, 7.802, 15.47], [7.568, 7.056, 10.294], [4.503, 4.954, 18.376], [5.852, 10.255, 16.178], [2.782, 6.023, 16.485], [5.991, 5.924, 19.023], [2.926, 8.662, 13.74]]}, "run_times": ["melt and quench of 2 cells with the learned potential PET-MAD, 64 runs (174 atoms): 2,351 to 6,699 s each on 4 vCPUs (AMD EPYC, Intel Xeon).", "r²SCAN relaxation, 128 runs (174 atoms): 99 to 1,350 s each on 16 vCPUs (AMD EPYC, Intel Xeon).", "HSE06 single point, 4 runs (174 atoms): 418 to 975 s each on 16 vCPUs (AMD EPYC, Intel Xeon)."]}